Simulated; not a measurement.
{"formula": "Ag2CuTaTe4", "space_group": "P-42m", "property": "Seebeck coefficient against doping and temperature", "of": {"carriers": "electrons"}, "method": {"name": "Boltzmann equation at a constant relaxation time, on r²SCAN's bands with spin–orbit coupling and without rVV10", "program": "The DFT code and BoltzTraP2 26.3.1", "known_error": "In our only tests with gaps over 1 eV in r²SCAN, on three oxides and TiCoSb, whose gaps reach 2.2 eV, it fell short of all 14 measured coefficients, typically by a third."}, "notes": ["BoltzTraP2 interpolated the bands from 156 k-points that symmetry leaves distinct, and misses further points near the edges by about 2 meV.", "Each mass is that of one parabolic band with as many electrons and the same conductivity or Seebeck coefficient.", "The values without an axis are for grains of all orientations side by side.", "While one sign of carrier conducts, the coefficient depends on how the relaxation time changes with energy, and not on its length. The second set of values has scattering in proportion to the density of states, which in doped crystals missed measurements by more, nearly always falling short, and sometimes had the wrong sign.", "The highest power factor is sought among the dopings of 10¹⁷ to 10²¹ per cm³ that give the coefficient the carriers' own sign, and leave the Fermi level within 0.5 eV of the gap.", "Doping only moves the Fermi level in the static crystal's bands, which is crude at 10²¹ per cm³. Phonon drag and polarons are left out, and whether the crystal can be so doped or so heated isn't calculated.", "The remaining notes are on the crystal's structure and ground state.", "r²SCAN+rVV10 puts Cu's and Ag's filled d levels too high, so such a compound's gap is typically 0.6 to 1.1 eV too narrow, and can close."], "caution": "Some of these results are doubtful; see the notes after them.", "values": {"net_doping_per_cm3": [1e+18, 1e+19, 1e+20, 1e+21], "seebeck_coefficient_microvolt_per_K": {"300 K": [-587, -390, -202, -68], "600 K": [-683, -485, -290, -113], "900 K": [-698, -534, -337, -149]}, "seebeck_coefficient_with_scattering_by_density_of_states_microvolt_per_K": {"300 K": [-530, -333, -144, -22], "600 K": [-612, -414, -220, -54], "900 K": [-537, -466, -271, -88]}, "seebeck_coefficient_by_axis_microvolt_per_K": {"a": {"300 K": [-586, -388, -202, -70], "600 K": [-684, -486, -291, -111], "900 K": [-686, -532, -336, -146]}, "c": {"300 K": [-588, -391, -202, -65], "600 K": [-682, -484, -289, -116], "900 K": [-715, -536, -339, -154]}}, "conductivity_over_relaxation_time_1e18_per_ohm_m_s": {"300 K": [0.021, 0.21, 2.1, 19], "600 K": [0.019, 0.19, 1.9, 16], "900 K": [0.016, 0.15, 1.5, 12]}, "conductivity_over_relaxation_time_by_axis_1e18_per_ohm_m_s": {"a": {"300 K": [0.018, 0.19, 1.9, 18], "600 K": [0.017, 0.17, 1.7, 14], "900 K": [0.014, 0.13, 1.3, 11]}, "c": {"300 K": [0.025, 0.25, 2.6, 22], "600 K": [0.023, 0.23, 2.2, 19], "900 K": [0.019, 0.18, 1.8, 15]}}, "undoped_seebeck_coefficient_microvolt_per_K": {"600 K": 410, "900 K": 315}, "undoped_seebeck_coefficient_with_scattering_by_density_of_states_microvolt_per_K": {"600 K": 892, "900 K": 599}, "undoped_seebeck_coefficient_by_axis_microvolt_per_K": {"a": {"600 K": 560, "900 K": 406}, "c": {"600 K": -42, "900 K": 67}}, "undoped_conductivity_over_relaxation_time_1e18_per_ohm_m_s": {"600 K": 4.8e-05, "900 K": 0.0047}, "undoped_conductivity_over_relaxation_time_by_axis_1e18_per_ohm_m_s": {"a": {"600 K": 5.4e-05, "900 K": 0.0051}, "c": {"600 K": 3.6e-05, "900 K": 0.0037}}, "undoped_carriers_of_each_sign_per_cm3": {"600 K": 780000000000000.0, "900 K": 9.1e+16}, "fermi_level_above_the_conduction_band_bottom_eV": {"300 K": [-0.11, -0.05, 0.02, 0.15], "600 K": [-0.28, -0.16, -0.04, 0.13], "900 K": [-0.48, -0.3, -0.12, 0.09]}, "conductivity_mass_in_electron_masses": {"300 K": [1.4, 1.4, 1.3, 1.5], "600 K": [1.5, 1.5, 1.5, 1.8], "900 K": [1.9, 1.9, 1.9, 2.3]}, "seebeck_mass_in_electron_masses": {"300 K": [2.1, 2.1, 2.1, 2.3], "600 K": [2.2, 2.2, 2.2, 2.1], "900 K": [2.1, 2.1, 2.1, 2.0]}, "highest_power_factor_over_relaxation_time_1e10_W_per_m_K2_s": {"300 K": 11, "600 K": 23, "900 K": 29}, "doping_at_that_power_factor_per_cm3": {"300 K": 5e+20, "600 K": 5e+20, "900 K": 7e+20}, "seebeck_coefficient_at_that_power_factor_microvolt_per_K": {"300 K": -104, "600 K": -163, "900 K": -182}, "gap_of_these_bands_eV": 1.22}, "structure": {"cell": {"a": 6.309, "c": 5.967}, "sites": [["Ag", "2e", 0.5, 0, 0], ["Cu", "1b", 0.5, 0.5, 0.5], ["Ta", "1d", 0.5, 0.5, 0], ["Te", "4n", 0.2587, 0.2587, 0.2683]], "relaxed_in": "r²SCAN+rVV10", "starting_structure": "a calculated one, made by putting other elements into a structure from the Materials Project or the Crystallography Open Database and relaxing it with the learned potential PET-OMat"}, "ground_state": {"method": "r²SCAN+rVV10", "program": "dft", "energy_above_hull_meV_per_atom": 0, "magnetic_order": "none"}, "notes_on_the_results": {"notes": ["The undoped crystal's own electrons and holes change the coefficient by 10 μV/K or more up to 10¹⁸ per cm³ at 900 K, and the second set's often at heavier doping and lower temperature too. Those values hang on the gap, and on giving electrons and holes the same relaxation time. r²SCAN usually makes a gap too narrow. HSE06 gives these bands a gap of 1.63 eV.", "The bands have a gap of 1.22 eV, against a gap of 1.30 eV without spin–orbit coupling.", "Within 0.3 eV of their bottom, the conduction bands have minima at a point near k = (0.5, 0, 0.05) (2 valleys, in one spin–orbit branch), at X (2 valleys, in one spin–orbit branch, 0.02 eV higher), at Z (one valley, 0.10 eV higher), at a point near k = (0.18, 0.18, 0) (4 valleys, in one spin–orbit branch, 0.28 eV higher) and further off at other points. Here k is in the reciprocal axes of the conventional cell. Valleys with a barrier of under 15 meV between them count as one. Where the coupling parts the spins, a valley that is named for a point may lie beside it.", "The undoped values hang on the gap, and the coefficient above all on the assumption that electrons and holes have the same relaxation time. At 600 and 900 K they hold only for a perfect crystal, since a real one's defects can outnumber so few carriers. At 600 K the coefficient can be tens of μV/K off, since the sums count no state over 18 kT from the Fermi level. At 300 K the gap is too wide for the sums to give them."]}, "run_times": {"this_property": ["r²SCAN single point, 2 runs (8 atoms): 9 s (36 k-points) and 21 s (180 k-points) on 4 vCPUs (AMD EPYC).", "r²SCAN single point with band energies, 3 runs (8 atoms, 36 k-points): from 17 s (bands at 13 k-points) to 32 s (bands at 56 k-points) on 4 vCPUs (AMD EPYC), summing to 69 s.", "r²SCAN+SOC single point with band energies, 3 runs (8 atoms, 36 k-points): from 16 s (bands at 47 k-points) to 95 s (bands at 119 k-points) on 16 vCPUs (Intel Xeon), summing to 2.3 min.", "BoltzTraP2, band interpolation and Boltzmann transport (8 atoms, 16 bands, 156 irreducible k-points): 5 s on 4 vCPUs (AMD EPYC).", "BoltzTraP2, band interpolation and search for valleys (8 atoms, 16 bands, 156 irreducible k-points): 2 s on 4 vCPUs (AMD EPYC).", "Together these used 44 vCPU-minutes."]}}